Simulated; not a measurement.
{"formula": "NbCuZnAl", "space_group": "Pmmm", "property": "optical response and colour of a metal", "method": {"name": "r²SCAN", "program": "dft", "known_error": "In our tests on 21 metals, its reflectance near 633 nm missed the measured one by 4 percentage points in the median, but by 19 to 28 in copper, TiN and AuAl₂, and in an earlier test by 38 in VN."}, "notes": ["The spectrum is that of independent particles, without local fields or spin–orbit coupling. The free electrons' damping isn't calculated, but taken as 0.1 eV. The transitions between bands are smeared by 0.1 eV, and their lifetimes, which would smooth peaks and dips, are left out.", "A reflectance is a flat surface's at normal incidence, and the colour is that of its mirror reflection in daylight. They and ε are means over polarisations. The film is free-standing and has that mean ε, and the sunlight is AM1.5G. The sphere is far smaller than the wavelength, and a value for a range is a mean over photon energy. The dip is the lowest clear local minimum from 390 to 750 nm, and its place is only rough.", "r²SCAN puts the filled d bands of Cu too high, so any transitions from them begin too low, in a true metal by some tenths of an eV.", "The lowest plasmon is taken as the first energy at which ε₁ rises through zero with an ε₂ under 2, or under 5 if that zero is sharp. The strongest peak of energy loss can lie far higher. Over 8 eV ε₁ often grazes zero, so the plasmon can be many eV wide, and another zero could have counted. Its energy hasn't been tested against measurement."], "values": {"unscreened_plasma_energy_of_free_electrons_eV": 4.43, "least_unscreened_plasma_energy_over_polarisations_eV": 3.94, "polarisation_of_plasmon_and_onset": "along a", "lowest_plasmon_eV": 16.82, "interband_onset_eV": null, "reflectance_percent": {"450 nm": 42, "550 nm": 41, "633 nm": 39, "650 nm": 39}, "permittivity_at_633_nm": {"ε1": 6.7, "ε2": 12}, "dip_in_reflectance": {"wavelength_nm": 660, "reflectance_percent": 39}, "interband_ε2": {"0.5 eV": 22, "0.75 eV": 27, "1 eV": 25, "1.25 eV": 16, "1.5 eV": 12, "2 eV": 12, "3 eV": 14, "5 eV": 9.4}, "colour_CIELAB": {"L*": 70, "a*": 0, "b*": -2, "C*": 2}, "sunlight_absorbed_by_an_opaque_piece_percent": 51, "daylight_through_a_10_nm_film_percent": 33, "width_of_hyperbolic_range_eV": 0.0, "absorption_of_a_small_sphere_in_water_um2_per_um3": {"400 to 700 nm": 12, "700 to 1350 nm": 8.5}, "mean_interband_ε2_from_800_to_2500_nm": 21}, "structure": {"cell": {"a": 3.796, "b": 3.882, "c": 3.959}, "sites": [["Nb", "1a", 0, 0, 0], ["Cu", "1g", 0, 0.5, 0.5], ["Zn", "1d", 0.5, 0, 0.5], ["Al", "1f", 0.5, 0.5, 0]], "relaxed_in": "r²SCAN", "starting_structure": "a calculated one from the Alexandria database"}, "ground_state": {"method": "r²SCAN", "program": "dft", "energy_above_hull_meV_per_atom": 81, "magnetic_order": "none"}, "notes_on_the_results": {"notes": ["The free electrons' plasma energy is 4.43 eV (4.7 along a, 4.6 along b and 3.9 along c). The plasmon is given for light polarised along a, where the crystal conducts best. That polarisation's ε₁ first rises through zero at 1.44 eV, but with an ε₂ of 14 that is too damped to count as a plasmon. The lowest zero that is sharp, or has little loss, is the plasmon at 16.82 eV.", "Up to 8 eV, the mean ε₂ of the transitions between bands has local peaks of 28 at 0.8 eV, 16 at 3.4 eV and 15 at 6.2 eV. For light polarised along a, the ε₂ of the transitions between bands is already over 1 at 0.3 eV, the lowest energy that is looked at, so no onset is given. A clear window, in which it stays under 1 just above the plasmon, is looked for only where the plasmon lies under 5 eV.", "At 633 nm, depending on the polarisation, it reflects 40% along a, 36% along b and 41% along c, a contrast of 5 points.", "The absorption of a small sphere of it in water has no strong, clear peak between 0.5 and 5 eV, but rises to 43 μm² per μm³ by 5 eV. The sphere's plasmon needs ε₁ near −3.5 and a small ε₂.", "From 4.69 eV to 5.58 eV, ε₁ is negative for one polarisation and positive for another, and that is the widest of several such stretches. But to count as hyperbolic it has to be larger in size than ε₂ in both, and no such range is 0.05 eV wide. Within that stretch it comes nearest at 4.92 eV, where ε is −3.6 + 11i along a, 3.8 + 8.0i along b and 2.4 + 10i along c."]}, "run_times": {"this_property": ["r²SCAN single point with independent-particle optics (4 atoms, 1,024 k-points, 49 bands, k·p interpolation between the k-points): 46 s on 4 vCPUs (AMD EPYC)."]}}